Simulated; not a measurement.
{"formula": "NaBiP4O12", "space_group": "P2_1/c", "property": "Bader charges", "method": {"name": "r²SCAN, with Bader's analysis of the density", "program": "our DFT code", "known_error": "In our tests on over 100 crystals, our DFT code's and VASP's mean charges of an element differed by 0.01 e in the median, and by about 0.3 e at most, in perchlorates, where our DFT code's match a calculation with all the electrons."}, "notes": ["Sites are numbered by element in the order of the structure's list, and are given only where an element's atoms differ by 0.05 e or more.", "A Bader charge is not an oxidation state: in a salt it's usually smaller, and in an alloy it also counts how the atoms share the space.", "Our own script averages the atoms' charges, and gives any maximum of the density on a bond between two like atoms of a non-metal or metalloid to those atoms.", "The values leave out spin–orbit coupling.", "The remaining notes are on the crystal's structure and ground state.", "With spin–orbit coupling a gap in r²SCAN is usually too narrow, so it needn't be nearer the real one than the gap without."], "caution": "The crystal's structure or ground state is in some doubt; see the notes after the results.", "structure": {"cell": {"a": 7.198, "b": 13.114, "c": 12.194, "beta": 125.76}, "sites": [["Na", "4e", 0.0656, 0.2209, 0.0637], ["Bi", "4e", 0.4634, 0.2171, 0.976], ["P", "4e", 0.0073, 0.6014, 0.2595], ["P", "4e", 0.1156, 0.6142, 0.7363], ["P", "4e", 0.3418, 0.6299, 0.1961], ["P", "4e", 0.4253, 0.0883, 0.6978], ["O", "4e", 0.0741, 0.5127, 0.7895], ["O", "4e", 0.0905, 0.1452, 0.8989], ["O", "4e", 0.0978, 0.6267, 0.171], ["O", "4e", 0.192, 0.6066, 0.4081], ["O", "4e", 0.2001, 0.1655, 0.2898], ["O", "4e", 0.2122, 0.689, 0.8486], ["O", "4e", 0.302, 0.5797, 0.7122], ["O", "4e", 0.3186, 0.7134, 0.1055], ["O", "4e", 0.336, 0.1601, 0.5825], ["O", "4e", 0.3483, 0.524, 0.1334], ["O", "4e", 0.3577, 0.1057, 0.791], ["O", "4e", 0.4712, 0.1337, 0.1565]], "relaxed_in": "r²SCAN", "starting_structure": "a calculated one from the Materials Project"}, "values": {"mean_charges_e": {"Na": 0.91, "Bi": 2.26, "P": 3.88, "O": -1.56}, "charges_of_unlike_sites_e": {"O1": -1.61, "O2": -1.53, "O3": -1.61, "O4": -1.52, "O5": -1.54, "O6": -1.54, "O7": -1.61, "O8": -1.54, "O9": -1.54, "O10": -1.6, "O11": -1.52, "O12": -1.53}, "mean_basin_volumes_Å3": {"Na": 8.9, "Bi": 16.6, "P": 2.8, "O": 15.9}}, "ground_state": {"method": "r²SCAN", "program": "our DFT code", "energy_above_hull_meV_per_atom": 0, "magnetic_order": "none"}, "notes_on_the_results": {"notes": ["The basins leave out 2% of the cell, where the density is under 0.001 electrons per bohr³.", "The remaining notes are on the crystal's structure and ground state.", "The ground state's band edges weren't searched for again with spin–orbit coupling, so its gap with that may be too wide.", "Without spin–orbit coupling, a wide gap in r²SCAN of an oxide of Bi is typically within about 10% of the measured edge of absorption."]}, "run_times": {"this_property": ["Our DFT code, r²SCAN single point with Bader charges (72 atoms, 54 k-points): 69 s on 16 vCPUs (AMD EPYC)."]}}